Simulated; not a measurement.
{"formula": "Zn3ScGaO6", "space_group": "R3m", "property": "relaxed structure and formation energy", "method": {"name": "r²SCAN", "program": "dft", "known_error": "On oxides and halides in our tests, it missed measured formation enthalpies by 0.07 eV per atom and volumes by 1% on average. Its competing phases and elements may have used one too. Put on one zero, their energies agreed within 0.13 meV per atom in nine of ten, but about one magnetic run in fifty ended in another state."}, "notes": ["A learned potential took the relaxation's first steps, and DFT finished it. No distortion of lower symmetry was looked for, except any that an order of spins or orbitals brings, so the crystal may be unstable against one.", "The hull is built from a list of measured and predicted phases of these elements, in the same method. Most of those were relaxed by a learned potential and then loosely by DFT, which in a few left the potential's cell as it was.", "In our tests the cohesive energies of 22 transition metals missed by 0.4 eV per atom on average, and a compound carries its elements' errors in proportion.", "A label such as Zn1 counts that element's sites, in the structure's order.", "Our list of phases has no other structure of this formula, so none was compared.", "The gap of an oxide of Zn, Cd, In or tetravalent Sn in r²SCAN is often half the real one."], "structure": {"cell": {"a": 3.256, "c": 41.267}, "sites": [["Zn", "3a", 0, 0, 0], ["Zn", "3a", 0, 0, 0.1263], ["Zn", "3a", 0, 0, 0.5225], ["Sc", "3a", 0, 0, 0.2613], ["Ga", "3a", 0, 0, 0.3965], ["O", "3a", 0, 0, 0.0633], ["O", "3a", 0, 0, 0.174], ["O", "3a", 0, 0, 0.3487], ["O", "3a", 0, 0, 0.4445], ["O", "3a", 0, 0, 0.57], ["O", "3a", 0, 0, 0.9527]], "relaxed_in": "r²SCAN", "before_relaxation": {"source": "a calculated one, made by putting other elements into a structure from the Materials Project or the Crystallography Open Database and relaxing it with the learned potential PET-OMat", "space_group": "R3m", "cell": {"a": 3.305, "c": 41.805}, "sites": [["Zn", "3a", 0, 0, 0], ["Zn", "3a", 0, 0, 0.1267], ["Zn", "3a", 0, 0, 0.5232], ["Sc", "3a", 0, 0, 0.2616], ["Ga", "3a", 0, 0, 0.3967], ["O", "3a", 0, 0, 0.0635], ["O", "3a", 0, 0, 0.1745], ["O", "3a", 0, 0, 0.3488], ["O", "3a", 0, 0, 0.4448], ["O", "3a", 0, 0, 0.5708], ["O", "3a", 0, 0, 0.9527]]}}, "values": {"formation_energy_eV_per_atom": -2.237, "energy_above_hull_meV_per_atom": 24, "cohesive_energy_eV_per_atom": 4.81, "band_gap_eV": 2.14, "gap_is_direct": true, "least_direct_gap_eV": 2.14, "density_g_per_cm3": 5.35, "volume_Å3_per_atom": 11.48, "magnetic_order": "none", "dimensions_of_bonding": 3, "is_polar": true, "nearest_neighbours_Å": {"Ga–O": 1.88, "Zn–O": 1.95, "Sc–O": 2.14}, "neighbours": {"Zn1 and Zn2": "5 O (4 at 1.95 to 1.98 and 1 at 2.60 to 2.61 Å)", "Zn3": "4 O (1 at 1.96 and 3 at 1.98 Å) [ZnO₄ tetrahedron]", "Sc": "6 O at 2.14 Å [ScO₆ octahedron, angles 81 to 99°]", "Ga": "5 O (3 at 1.88, 1 at 1.97 and 1 at 1.98 Å) [GaO₅ trigonal bipyramid]", "O1": "3 Ga at 1.88 Å and 2 Zn at 2.60 and 2.61 Å", "O2": "4 Zn (1 at 1.97 and 3 at 1.98 Å)", "O3 and O4": "1 Ga at 1.97 to 1.98 Å and 3 Zn at 1.98 Å", "O5 and O6": "1 Zn at 1.95 to 1.96 Å and 3 Sc at 2.14 Å"}, "shortest_distances_of_other_pairs_Å": {"Zn–Zn": 3.21, "Zn–Ga": 3.21, "Sc–Sc": 3.26, "Ga–Ga": 3.26, "Zn–Sc": 3.52}, "lowest_mixture_of_other_formulas": [{"formula": "ZnO", "space_group": "P6_3mc", "share_of_atoms": 0.455, "formation_energy_eV_per_atom": -1.636, "structure_is_from": "the Materials Project"}, {"formula": "ZnGa2O4", "space_group": "Fd-3m", "share_of_atoms": 0.318, "formation_energy_eV_per_atom": -2.012, "structure_is_from": "the Materials Project"}, {"formula": "Sc2O3", "space_group": "Ia-3", "share_of_atoms": 0.227, "formation_energy_eV_per_atom": -3.857, "structure_is_from": "the Materials Project"}], "energy_above_that_mixture_meV_per_atom": 24}, "notes_on_the_results": {"notes": ["Through its 5 O, Zn1 shares edges with 3 Ga, and corners with 7 Zn (Zn–O–Zn 110 to 180°) and 3 Sc. Through its 5 O, Zn2 shares edges with 3 Ga, and corners with 10 Zn (Zn–O–Zn 108 to 180°). Through its 4 O, Zn3 shares corners with 9 Zn (Zn–O–Zn 108 to 111°) and 3 Sc. Through its 6 O, Sc shares edges with 6 Sc, and corners with 6 Zn. Through its 5 O, Ga shares edges with 6 Zn, and corners with 6 Ga (Ga–O–Ga 120°).", "The formation energy is relative to hcp Zn, hcp Sc (ferromagnetic in r²SCAN, unlike the real metal; the moments lower that metal by about 40 meV per Sc atom), α-Ga and O₂ molecules.", "No moments survive from a start with parallel spins.", "The band gap is direct, at Γ. The valence bands are as high at the zone-boundary point k = (0, 0, 1.5), to within 0.01 eV. Here k is in the reciprocal axes of the conventional cell."]}, "run_times": {"relaxation_and_ground_state": ["r²SCAN single point, 2 runs (11 atoms): 6 s (100 k-points, spin-polarised) and 8 s (361 k-points) on 4 vCPUs (Intel Xeon 6975P-C).", "r²SCAN relaxation (11 atoms, 100 k-points, 4 steps): 6 s on 4 vCPUs (AMD EPYC 9R45).", "r²SCAN single point with band energies, 2 runs (11 atoms, 100 k-points): 8 s (bands at 7 k-points) and 33 s (bands at 55 k-points) on 4 vCPUs.", "Together these used 4.1 vCPU-minutes."]}}